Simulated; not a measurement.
{"formula": "CuAu6Zn2", "space_group": "C2/m", "property": "relaxed structure and formation energy", "method": {"name": "r²SCAN", "program": "dft", "known_error": "On alloys and other crystals with few anions or none in our tests, it missed measured formation enthalpies by 0.05 eV per atom and volumes by 1.5% on average. Its competing phases and elements may have used any of our builds. Put on one zero, their energies agreed within 0.13 meV per atom in nine of ten, but about one magnetic run in fifty ended in another state."}, "notes": ["A learned potential took the relaxation's first steps, and DFT finished it. No distortion of lower symmetry was looked for, except any that an order of spins or orbitals brings, so the crystal may be unstable against one.", "The values with spin–orbit coupling rest on a further run, with no atom moved. All the others leave it out.", "The hull is built from a list of measured and predicted phases of these elements, in the same method. Most of those were relaxed by a learned potential and then loosely by DFT, which in a few left the potential's cell as it was.", "In our tests the cohesive energies of 22 transition metals missed by 0.4 eV per atom on average, and a compound carries its elements' errors in proportion.", "The states at the Fermi level are averaged over about 0.1 eV.", "A label such as Au1 counts that element's sites, in the structure's order.", "The formation energy is relative to fcc Cu, fcc Au and hcp Zn."], "structure": {"cell": {"a": 8.766, "b": 4.083, "c": 8.447, "beta": 106.21}, "sites": [["Cu", "2a", 0, 0, 0], ["Au", "4i", -0.0006, 0, 0.3134], ["Au", "4i", 0.3329, 0, 0.4393], ["Au", "4i", 0.3438, 0, 0.0912], ["Zn", "4i", 0.3272, 0, 0.7709]], "relaxed_in": "r²SCAN", "before_relaxation": {"source": "a calculated one from the Alexandria database", "space_group": "C2/m", "cell": {"a": 8.799, "b": 4.11, "c": 8.648, "beta": 105.37}, "sites": [["Cu", "2a", 0, 0, 0], ["Au", "4i", 0, 0, 0.3124], ["Au", "4i", 0.3339, 0, 0.4421], ["Au", "4i", 0.3406, 0, 0.0945], ["Zn", "4i", 0.3284, 0, 0.7742]]}}, "values": {"formation_energy_eV_per_atom": -0.128, "energy_above_hull_meV_per_atom": 11, "cohesive_energy_eV_per_atom": 3.17, "band_gap_eV": 0.0, "states_at_fermi_level_per_eV_per_atom": 0.24, "unenhanced_sommerfeld_coefficient_mJ_per_K2_per_mol_of_atoms": 0.56, "density_g_per_cm3": 15.74, "volume_Å3_per_atom": 16.13, "magnetic_order": "none", "formation_energy_with_spin_orbit_eV_per_atom": -0.137, "band_gap_with_spin_orbit_eV": 0.0, "states_at_fermi_level_with_spin_orbit_per_eV_per_atom": 0.25, "dimensions_of_bonding": 3, "is_polar": false, "nearest_neighbours_Å": {"Cu–Au": 2.65, "Au–Zn": 2.67}, "neighbours": {"Cu": "8 Au (2 at 2.65, 4 at 2.69 and 2 at 2.89 Å) and 4 Zn at 2.93 Å [cuboctahedron]", "Au1": "1 Cu at 2.65 Å, 3 Zn at 2.75 Å and 8 Au at 2.82 to 3.15 Å [cuboctahedron]", "Au2": "3 Zn at 2.81 Å and 9 Au at 2.82 to 3.00 Å [cuboctahedron]", "Au3": "4 Zn (1 at 2.67, 1 at 2.79 and 2 at 2.96 Å), 3 Cu (2 at 2.69 and 1 at 2.89 Å) and 5 Au (2 at 2.80, 2 at 2.85 and 1 at 2.97 Å) [cuboctahedron]", "Zn": "10 Au at 2.67 to 2.96 Å and 2 Cu at 2.93 Å [cuboctahedron]"}, "lowest_mixture_of_other_formulas": [{"formula": "Au3Zn", "space_group": "Cmce", "share_of_atoms": 0.667, "formation_energy_eV_per_atom": -0.149, "structure_is_from": "the Materials Project"}, {"formula": "CuAu2Zn", "space_group": "Fm-3m", "share_of_atoms": 0.222, "formation_energy_eV_per_atom": -0.153, "structure_is_from": "the Materials Project"}, {"formula": "CuAu", "space_group": "P4/mmm", "share_of_atoms": 0.111, "formation_energy_eV_per_atom": -0.055, "structure_is_from": "the Materials Project"}], "energy_above_that_mixture_meV_per_atom": 11}, "notes_on_the_results": {"notes": ["Another structure of this formula, one from Alexandria in space group P4_2/mnm, lies 8 meV per atom below the crystal. That structure has a formation energy of −0.137 eV per atom and 16.0 Å³ per atom, and is listed with 18 atoms in its primitive cell. On its own mesh of k-points, that structure's gap is zero in r²SCAN.", "No lower state came from starting with parallel spins."]}, "run_times": {"relaxation_and_ground_state": ["The learned potential PET-MAD, first guess at the structure, which DFT may not use (9 atoms): 11 s on 4 vCPUs (AMD EPYC).", "r²SCAN single point, 2 runs (9 atoms): 18 s (72 k-points, spin-polarised) and 19 s (240 k-points, light settings) on 4 vCPUs (Intel Xeon).", "r²SCAN single point, 3 runs (9 atoms): from 10 s (240 k-points, spin-polarised, light settings) to 20 s (675 k-points) on 16 vCPUs (Intel Xeon), summing to 42 s.", "r²SCAN relaxation, 2 runs (9 atoms, 6 steps): 16 s (288 k-points) and 36 s (675 k-points) on 16 vCPUs (Intel Xeon).", "r²SCAN single point with band energies (9 atoms, 300 k-points, bands at 432 k-points): 23 s on 16 vCPUs (Intel Xeon).", "r²SCAN single point with density of states (9 atoms, 144 k-points, 1,152-point k-mesh for the density of states): 15 s on 16 vCPUs (Intel Xeon).", "r²SCAN+SOC single point with density of states (9 atoms, 144 k-points, 1,152-point k-mesh for the density of states): 80 s on 16 vCPUs (Intel Xeon).", "Together these used 60 vCPU-minutes."]}}